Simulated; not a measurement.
{"formula": "Ba2ThZrS6", "space_group": "P2_1/c", "property": "Bader charges", "method": {"name": "r²SCAN+rVV10, with Bader's analysis of the density", "program": "our DFT code", "known_error": "In our tests on over 100 crystals, our DFT code's and VASP's mean charges of an element differed by 0.01 e in the median, and by about 0.3 e at most, in perchlorates, where our DFT code's match a calculation with all the electrons."}, "notes": ["A Bader charge is not an oxidation state: in a salt it's usually smaller, and in an alloy it also counts how the atoms share the space.", "Our own script averages the atoms' charges, and gives any maximum of the density on a bond between two like atoms of a non-metal or metalloid to those atoms.", "The values leave out spin–orbit coupling.", "The remaining notes are on the crystal's structure and ground state.", "The gap in r²SCAN+rVV10 is typically 20 to 30% too narrow, by our tests."], "values": {"mean_charges_e": {"Ba": 1.53, "Th": 2.35, "Zr": 2.24, "S": -1.27}, "mean_basin_volumes_Å3": {"Ba": 27.2, "Th": 20.4, "Zr": 12.4, "S": 30.9}}, "structure": {"cell": {"a": 7.156, "b": 7.404, "c": 12.491, "beta": 124.58}, "sites": [["Ba", "4e", 0.2669, 0.0613, 0.7506], ["Th", "2a", 0, 0, 0], ["Zr", "2d", 0.5, 0, 0.5], ["S", "4e", 0.1764, 0.0169, 0.2597], ["S", "4e", 0.2541, 0.6944, 0.0433], ["S", "4e", 0.3525, 0.2118, 0.0441]], "relaxed_in": "r²SCAN+rVV10", "starting_structure": "a calculated one from the Alexandria database"}, "ground_state": {"method": "r²SCAN+rVV10", "program": "our DFT code", "energy_above_hull_meV_per_atom": 35, "magnetic_order": "none"}, "run_times": {"this_property": ["Our DFT code, r²SCAN+rVV10 single point with Bader charges (20 atoms, 72 k-points): 29 s on 16 vCPUs (Intel Xeon)."]}}